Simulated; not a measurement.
{"formula": "TlAs2O6", "space_group": "P-31m", "property": "effective masses", "method": {"name": "r²SCAN without spin–orbit coupling or phonons, as the bare bands' conductivity masses, averaged over each edge's carriers at 300 K", "program": "The DFT code and BoltzTraP2 26.3.1", "known_error": "In our tests against HSE06 with spin–orbit coupling, r²SCAN's mean masses were 8% off for the electrons of 12 semiconductors and 13% off for the holes of nine, which were mostly too light."}, "notes": ["A carrier's mass is the harmonic mean over directions.", "The distance to the next band is the least at one k-point, among the states within 0.1 eV of the edge.", "The remaining notes are on the crystal's structure and ground state.", "The gap in r²SCAN is typically 20 to 30% too narrow, by our tests."], "structure": {"cell": {"a": 4.868, "c": 11.154}, "sites": [["Tl", "1a", 0, 0, 0], ["Tl", "1b", 0, 0, 0.5], ["As", "4h", "1/3", "2/3", 0.2201], ["O", "6k", 0.3749, 0, 0.1227], ["O", "6k", 0.3809, 0, 0.6935]], "relaxed_in": "r²SCAN", "starting_structure": "a calculated one from the Open Quantum Materials Database"}, "values": {"electron_mass_mₑ": 0.3, "electron_masses_by_direction_mₑ": {"in the ab plane": 0.33, "along c": 0.26}, "electron_density_of_states_mass_mₑ": 0.29, "effective_density_of_conduction_states_at_300_K_per_cm3": 3.9e+18, "conduction_bottom_at": "A", "distance_to_the_next_conduction_band_eV": 2.68, "hole_mass_mₑ": 1.7, "hole_masses_by_direction_mₑ": {"in the ab plane": 2.6, "along c": 0.99}, "hole_density_of_states_mass_mₑ": 4.1, "effective_density_of_valence_states_at_300_K_per_cm3": 2.1e+20, "valence_top_at": "M", "distance_to_the_next_valence_band_eV": 0.66}, "ground_state": {"method": "r²SCAN", "program": "dft", "energy_above_hull_meV_per_atom": 0, "magnetic_order": "none"}, "run_times": {"this_property": ["r²SCAN single point with band energies, 2 runs (18 atoms, 48 k-points): 15 s (bands at 18 k-points) and 19 s (bands at 40 k-points) on 4 vCPUs (AMD EPYC).", "r²SCAN single point with band energies, 4 runs (18 atoms, 48 k-points): from 14 s to 21 s (both of those: bands at 320 k-points) on 16 vCPUs (AMD EPYC), summing to 66 s.", "BoltzTraP2, band interpolation and Boltzmann transport (18 atoms, 2 bands, 488 irreducible k-points): 17 s on 4 vCPUs (AMD EPYC).", "Together these used 21 vCPU-minutes."]}}